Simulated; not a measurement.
{"formula": "Ba2Pt3AgBi4", "space_group": "P-4m2", "property": "Bader charges", "method": {"name": "r²SCAN+rVV10, with Bader's analysis of the density", "program": "our DFT code", "known_error": "In our tests on over 100 crystals, our DFT code's and VASP's mean charges of an element differed by 0.01 e in the median, and by about 0.3 e at most, in perchlorates, where our DFT code's match a calculation with all the electrons."}, "notes": ["Sites are numbered by element in the order of the structure's list, and are given only where an element's atoms differ by 0.05 e or more.", "A Bader charge is not an oxidation state: in a salt it's usually smaller, and in an alloy it also counts how the atoms share the space.", "Our own script averages the atoms' charges, and gives any maximum of the density on a bond between two like atoms of a non-metal or metalloid to those atoms.", "Electrons between the atoms, as in an electride, count as an atom's unless the density has a maximum there.", "The values leave out spin–orbit coupling."], "values": {"mean_charges_e": {"Ba": 1.31, "Pt": -1.04, "Ag": -0.2, "Bi": 0.17}, "charges_of_unlike_sites_e": {"Pt1": -0.95, "Pt2": -1.08, "Bi1": 0.33, "Bi2": 0.32, "Bi3": 0.02}, "mean_basin_volumes_Å3": {"Ba": 27.0, "Pt": 27.3, "Ag": 22.0, "Bi": 26.8}}, "structure": {"cell": {"a": 4.912, "c": 10.988}, "sites": [["Ba", "2g", 0, 0.5, 0.2422], ["Pt", "1a", 0, 0, 0], ["Pt", "2g", 0, 0.5, 0.6202], ["Ag", "1b", 0.5, 0.5, 0], ["Bi", "1c", 0.5, 0.5, 0.5], ["Bi", "1d", 0, 0, 0.5], ["Bi", "2g", 0, 0.5, 0.869]], "relaxed_in": "r²SCAN+rVV10", "starting_structure": "a calculated one from the Alexandria database"}, "ground_state": {"method": "r²SCAN+rVV10", "program": "our DFT code", "energy_above_hull_meV_per_atom": 18, "magnetic_order": "none"}, "run_times": {"this_property": ["Our DFT code, r²SCAN+rVV10 single point with Bader charges (10 atoms, 384 k-points): 49 s on 4 vCPUs (AMD EPYC)."]}}